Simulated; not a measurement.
{"formula": "ScZr2Au6", "space_group": "C2/m", "property": "Bader charges", "method": {"name": "r²SCAN, with Bader's analysis of the density", "program": "our DFT code", "known_error": "In our tests on over 100 crystals, our DFT code's and VASP's mean charges of an element differed by 0.01 e in the median, and by about 0.3 e at most, in perchlorates, where our DFT code's match a calculation with all the electrons."}, "notes": ["Sites are numbered by element in the order of the structure's list, and are given only where an element's atoms differ by 0.05 e or more.", "A Bader charge is not an oxidation state: in a salt it's usually smaller, and in an alloy it also counts how the atoms share the space.", "Our own script averages the atoms' charges, and gives any maximum of the density on a bond between two like atoms of a non-metal or metalloid to those atoms.", "Electrons between the atoms, as in an electride, count as an atom's unless the density has a maximum there.", "The values leave out spin–orbit coupling."], "values": {"mean_charges_e": {"Sc": 1.71, "Zr": 1.81, "Au": -0.89}, "charges_of_unlike_sites_e": {"Au1": -0.83, "Au2": -0.92}, "mean_basin_volumes_Å3": {"Sc": 10.3, "Zr": 13.4, "Au": 22.0}}, "structure": {"cell": {"a": 5.006, "b": 15.526, "c": 5.009, "beta": 119.64}, "sites": [["Sc", "2a", 0, 0, 0], ["Zr", "4h", 0, 0.1642, 0.5], ["Au", "4i", 0.3311, 0, 0.6685], ["Au", "8j", 0.1693, 0.3353, 0.8353]], "relaxed_in": "r²SCAN", "starting_structure": "a calculated one from the Alexandria database"}, "ground_state": {"method": "r²SCAN", "program": "our DFT code", "energy_above_hull_meV_per_atom": 47, "magnetic_order": "none"}, "run_times": {"this_property": ["Our DFT code, r²SCAN single point with Bader charges (9 atoms, 600 k-points): 15 s on 16 vCPUs (AMD EPYC)."]}}